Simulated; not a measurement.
{"subject": "BP with O on 3.12% of the P sites (1.3×10²¹ cm⁻³)", "series": ["Dopants on 3.12% of the P sites of BP (1.3×10²¹ cm⁻³)", "O on P in BP"], "host": {"name": "BP", "space_group": "F-43m", "conventional_vectors_ang": {"a": [4.536, 0.0, 0.0], "b": [0.0, 4.536, 0.0], "c": [0.0, 0.0, 4.536]}, "about": "Its lattice was relaxed beforehand in our DFT code, with r²SCAN.", "conduction_edge_at": "0.82 of the way from Γ to X", "valence_edge_at": "Γ"}, "cell": {"about": "One neutral dopant in a periodic cell with the undoped lattice, so the dopants form an ordered array, all of them substitutional, with no pairs, clusters or compensating defects. It doesn't show whether so much can be dissolved, or how much of it would be active in a real sample. In particular, one neutral dopant can't form a negative DX centre by taking another's electron.", "formula": "B32P31O", "nearest_dopants_apart_ang": 9.1, "vectors_ang": [[9.072, 0.0, 0.0], [0.0, 9.072, 0.0], [0.0, 0.0, 9.072]]}, "structure": {"method": "r²SCAN in VASP 6.6.1 (our patched build), on a k-mesh of 3×3×3, through Γ, with our own optimiser. PBEsol first relaxed 6 starts with no symmetry in a cell of 64 atoms: the dopant on its site, with its neighbours moved out or in, with a bond broken in either of two ways, and shaken. r²SCAN then relaxed the lowest few there, each with the symmetry that it nearly had, and the best once more with no symmetry and a bond stretched. A form with less symmetry is taken only if it's lower by about 0.03 eV. In r²SCAN, a dopant whose valence differs from the replaced atom's began with a moment, and unless one is given lost it, or was lower without it. A hybrid's own relaxation, which wasn't run, might trap a carrier that this leaves free.", "site": "P site, beside 4 B", "point_group": "3m", "keeps_the_site's_symmetry": false, "dopant's_move_ang": 0.45, "bonds_ang": ["B 1.655", "B 1.655", "B 1.655", "B 2.689"], "moment_bohr_magnetons": 1.0, "the_replaced_atom's_bonds_ang": ["B 1.964", "B 1.964", "B 1.964", "B 1.964"], "atoms_near_the_dopant_ang": ["O 0.000 0.000 0.000", "B 0.810 -1.194 0.811", "B 0.810 0.811 -1.194", "B -1.194 0.811 0.811", "B -1.553 -1.553 -1.553", "P -0.225 2.018 2.018", "P 2.018 -0.225 2.018", "P 2.018 2.018 -0.225", "P -0.273 1.960 -2.462", "P -0.273 -2.462 1.960", "P 1.960 -0.273 -2.462", "P 1.960 -2.462 -0.273", "P -2.462 -0.273 1.960", "P -2.462 1.960 -0.273", "B 0.891 0.891 3.168", "B 0.891 3.168 0.891", "B 3.168 0.891 0.891", "P -0.278 -2.544 -2.544", "P -2.544 -0.278 -2.544", "P -2.544 -2.544 -0.278", "B 3.147 -1.392 -1.392", "B -1.392 -1.392 3.147", "B -1.392 3.147 -1.392", "B 0.863 -1.395 -3.648", "B 0.863 -3.648 -1.395", "B -3.648 -1.395 0.863", "B -3.648 0.863 -1.395", "B -1.395 0.863 -3.648", "B -1.395 -3.648 0.863"], "other_forms": [{"energy_over_it_eV": 0.58, "site": "P site, beside 4 B", "point_group": "-43m", "keeps_the_site's_symmetry": true, "dopant's_move_ang": 0.0, "bonds_ang": ["B 1.881", "B 1.881", "B 1.881", "B 1.881"]}]}, "lattice_strain": {"method": "r²SCAN in VASP 6.6.1 (our patched build): the doped cell's stress, less the undoped cell's and corrected for the plane waves' cutoff and the forces left on its atoms, over the host's stiffness. This is the strain that would free the cell, to first order, averaged over the dopant's orientations. It includes the free carriers' own effect. The bands below are at the undoped lattice, and the gap's further change is the undoped host's under this strain, in r²SCAN.", "known_error": "Against measured lattices, for 17 dopants in Si, Ge, diamond, GaAs, GaSb and two oxides, the median error in the strain over the dopants' density was 0.25 Å³, or 9%, with every sign right, which passed our check. In those oxides, Nb's in SrTiO₃ was 1% too large, and Sn's in In₂O₃ 37% too small. It has no layered host.", "mean_linear_strain_percent": -0.284, "linear_strain_over_the_dopants'_density_ang3": -2.12, "gap's_further_change_eV": -0.012}, "bands": {"method": "Each method is a self-consistent run in VASP 6.6.1 (our patched build) on the structure above, with a Gaussian smearing of 0.08 eV and no spin–orbit coupling. Our own script unfolds its orbitals by projecting them on the host's Bloch states. A doped cell's band edge is where most of the weight of the host's edge state has gone, so the dopant's own states may lie in the gap beyond it. Where the dopant splits degenerate states, an edge or valley is the mean of those that fold onto one k-point of the cell. Changes are from the same cell with no dopant, and an edge's own shift is against the mean potential at the cores of the host's atoms beyond the dopant's neighbours. A share on an atom is that of the weight within all the atoms' spheres. Carriers count as free where over half of their orbital (or 35%, if that gives a whole number of them) lies on the host's few states nearest the edge, or nearly all on its nearest dozen, and the edge itself holds some. Two filled orbitals that share one such state evenly count as one. The plane waves reach 430 eV, with the PAW files B_GW, O_GW and P_GW. The array folds host states near the conduction edge onto each other, and the dopant's self-consistent potential mixes them. The scattering potential is the root-mean-square matrix element between those that first become nearly level, about 0.04 eV from the edge and 0.69 Å⁻¹ apart, times the cell's volume. Where a second band is nearly level at the same wavevector, the mean includes the element with it too, which may be zero by symmetry. In the Born approximation the rate of scattering between them goes as its square. It isn't a mobility, and says nothing of scattering between other states. It's left out where the dopant mixes them strongly with further levels. Levels are from the doped cell's valence edge, and their ranges are over the k-points that were run. The dopant's own are the states with over a quarter of their weight on it, within the energies that were looked at. For these levels, an edge that isn't well defined is taken as the undoped cell's, aligned by the potential at the cores, or, in a cell with no free carriers or partly filled band, as its lowest empty level, if that is higher.", "known_error": "Which of a dopant's carriers are bound, and its own levels, weren't checked against measurements, and one dopant in a cell can't be a mixture of charge states. Mo on 6.25% of In₂O₃'s In sites has no free electrons here in HSE06, though measured Mo-doped films have 2 to 5×10²⁰ cm⁻³. In our tests on F in ZnO and Al in Si, a cutoff of 620 eV with finer grids moved the meta-GGAs' change of gap, Fermi level and mass by at most 1%. For Al in 54 atoms of Si, a finer k-mesh moved HSE06's by 3%, 1% and under 1%. The array's shape matters. For 147 dopants in two shapes of cell, scaled to one concentration, r²SCAN's change of gap differed by a median of 0.012 eV (28% of it), and for one in ten by over 0.04 eV, or more than its own size.", "HSE06, a screened hybrid": {"k_mesh": "2×2×2, shifted off Γ", "spin": "It was started with a moment, and the array's moments are all parallel. An edge's level is the two spins' mean.", "outcome": "It gives no free carriers.", "moment_bohr_magnetons": {"cell": 1.0, "in_the_dopant's_sphere": 0.03, "in_its_neighbours'": 0.31}, "undoped_gap_eV": 1.963, "gap_change_eV": 0.19, "conduction_edge": {"shift_eV": 0.065, "weight_kept_percent": 84, "on_the_dopant_percent": 1.6, "split_in_the_minority_spin_between": [{"shift_eV": -0.118, "weight_percent": 51}, {"shift_eV": 0.193, "weight_percent": 33}, {"shift_eV": 0.549, "weight_percent": 13}], "minority_spin_over_majority_eV": -0.123}, "valence_edge": {"shift_eV": -0.124, "weight_kept_percent": 83, "on_the_dopant_percent": 1.7, "split_in_the_majority_spin_between": [{"shift_eV": -0.223, "weight_percent": 21}, {"shift_eV": -0.126, "weight_percent": 63}, {"shift_eV": 0.493, "weight_percent": 10}], "minority_spin_over_majority_eV": 0.052}, "gap_between_the_cell's_filled_and_empty_bands_at_the_k_points_run_eV": 0.95, "scattering_potential_for_electrons_eV_ang3": 92.0, "impurity_bands_in_the_gap": [{"spin": "majority", "mean_eV": 0.76, "range_eV": [0.62, 0.81], "filled_percent": 100, "on_the_dopant_percent": 6, "on_its_neighbours_percent": 43, "can_hold_electrons": 1}], "energies_looked_at_eV": [0.0, 4.8], "notes": ["The cell's own gap is narrower than that between these edges, since other states lie between them."]}, "r²SCAN, a meta-GGA": {"k_mesh": "6×6×6, shifted off Γ", "spin": "It was started with a moment, and the array's moments are all parallel. An edge's level is the two spins' mean.", "outcome": "It gives no free carriers.", "moment_bohr_magnetons": {"cell": 1.0, "in_the_dopant's_sphere": 0.04, "in_its_neighbours'": 0.32}, "undoped_gap_eV": 1.412, "conduction_edge": {"shift_eV": 0.064, "weight_kept_percent": 85, "on_the_dopant_percent": 1.7, "split_in_the_minority_spin_between": [{"shift_eV": -0.121, "weight_percent": 50}, {"shift_eV": 0.182, "weight_percent": 34}, {"shift_eV": 0.528, "weight_percent": 12}], "minority_spin_over_majority_eV": -0.124}, "valence_edge": {"note": "It isn't well defined, since the dopant spreads its weight over levels that lie well apart.", "split_in_the_majority_spin_between": [{"shift_eV": -0.238, "weight_percent": 18}, {"shift_eV": -0.127, "weight_percent": 62}, {"shift_eV": 0.343, "weight_percent": 13}]}, "gap_between_the_cell's_filled_and_empty_bands_at_the_k_points_run_eV": 0.52, "scattering_potential_for_electrons_eV_ang3": 93.0, "impurity_bands_in_the_gap": [{"spin": "majority", "mean_eV": 0.48, "range_eV": [0.34, 0.56], "filled_percent": 100, "on_the_dopant_percent": 6, "on_its_neighbours_percent": 42, "can_hold_electrons": 1}], "energies_looked_at_eV": [-1.2, 3.8]}, "TASK, a meta-GGA made for band gaps": {"k_mesh": "6×6×6, shifted off Γ", "spin": "It was started with a moment, and the array's moments are all parallel. An edge's level is the two spins' mean.", "outcome": "It gives no free carriers.", "moment_bohr_magnetons": {"cell": 1.0, "in_the_dopant's_sphere": 0.03, "in_its_neighbours'": 0.35}, "undoped_gap_eV": 1.481, "conduction_edge": {"shift_eV": 0.073, "weight_kept_percent": 89, "on_the_dopant_percent": 1.4, "split_in_the_majority_spin_between": [{"shift_eV": -1.028, "weight_percent": 7}, {"shift_eV": 0.045, "weight_percent": 59}, {"shift_eV": 0.276, "weight_percent": 29}], "minority_spin_over_majority_eV": -0.099}, "valence_edge": {"note": "It isn't well defined, since the dopant spreads its weight over levels that lie well apart.", "split_in_the_majority_spin_between": [{"shift_eV": -0.302, "weight_percent": 17}, {"shift_eV": -0.15, "weight_percent": 62}, {"shift_eV": 0.37, "weight_percent": 14}]}, "gap_between_the_cell's_filled_and_empty_bands_at_the_k_points_run_eV": 0.678, "scattering_potential_for_electrons_eV_ang3": 91.0, "impurity_bands_in_the_gap": [{"spin": "majority", "mean_eV": 0.48, "range_eV": [0.35, 0.56], "filled_percent": 100, "on_the_dopant_percent": 6, "on_its_neighbours_percent": 41, "can_hold_electrons": 1}], "energies_looked_at_eV": [-1.2, 4.0]}, "LAK, a meta-GGA made for gaps and bonding": {"k_mesh": "6×6×6, shifted off Γ", "spin": "It was started with a moment, and the array's moments are all parallel. An edge's level is the two spins' mean.", "outcome": "It gives no free carriers.", "moment_bohr_magnetons": {"cell": 1.0, "in_the_dopant's_sphere": 0.04, "in_its_neighbours'": 0.34}, "undoped_gap_eV": 1.768, "gap_change_eV": 0.176, "conduction_edge": {"shift_eV": 0.059, "weight_kept_percent": 85, "on_the_dopant_percent": 1.8, "split_in_the_minority_spin_between": [{"shift_eV": -0.131, "weight_percent": 47}, {"shift_eV": 0.173, "weight_percent": 38}, {"shift_eV": 0.516, "weight_percent": 11}], "minority_spin_over_majority_eV": -0.107}, "valence_edge": {"shift_eV": -0.117, "weight_kept_percent": 84, "on_the_dopant_percent": 1.9, "split_in_the_majority_spin_between": [{"shift_eV": -0.191, "weight_percent": 21}, {"shift_eV": -0.126, "weight_percent": 63}, {"shift_eV": 0.504, "weight_percent": 10}], "minority_spin_over_majority_eV": 0.051}, "gap_between_the_cell's_filled_and_empty_bands_at_the_k_points_run_eV": 0.715, "scattering_potential_for_electrons_eV_ang3": 94.0, "impurity_bands_in_the_gap": [{"spin": "majority", "mean_eV": 0.76, "range_eV": [0.62, 0.84], "filled_percent": 100, "on_the_dopant_percent": 6, "on_its_neighbours_percent": 44, "can_hold_electrons": 1}], "energies_looked_at_eV": [-1.1, 4.3], "notes": ["The cell's own gap is narrower than that between these edges, since other states lie between them."]}, "agreement": "The methods agree on the number of free carriers. At the undoped lattice the gap widens in HSE06 and LAK."}, "run_times": ["PBEsol relaxation of a doped cell in VASP, 6 runs (64 atoms): 145 to 447 s each on 8 vCPUs (AMD EPYC, Intel Xeon).", "r²SCAN relaxation of a doped cell in VASP, 2 runs (64 atoms): 428 to 960 s each on 16 vCPUs (AMD EPYC, Intel Xeon).", "r²SCAN relaxation of a doped cell in VASP, 2 runs (64 atoms): 1,382 to 2,412 s each on 32 vCPUs (AMD EPYC).", "r²SCAN stress of the doped cell in VASP (64 atoms): 1,720 s on 32 vCPUs (AMD EPYC).", "r²SCAN stress of the undoped cell in VASP (64 atoms): 485 s on 16 vCPUs (Intel Xeon).", "r²SCAN bands of the doped cell in VASP (64 atoms): 637 s on 32 vCPUs (AMD EPYC).", "r²SCAN bands of the undoped cell in VASP (64 atoms): 479 s on 16 vCPUs (Intel Xeon).", "TASK bands of the doped cell in VASP (64 atoms): 1,120 s on 32 vCPUs (AMD EPYC).", "TASK bands of the undoped cell in VASP (64 atoms): 374 s on 16 vCPUs (AMD EPYC).", "LAK bands of the doped cell in VASP (64 atoms): 1,226 s on 32 vCPUs (AMD EPYC).", "LAK bands of the undoped cell in VASP (64 atoms): 396 s on 16 vCPUs (AMD EPYC).", "HSE06 bands of the doped cell in VASP (64 atoms): 1,905 s on 32 vCPUs (AMD EPYC).", "HSE06 bands of the undoped cell in VASP (64 atoms): 1,442 s on 32 vCPUs (AMD EPYC)."]}